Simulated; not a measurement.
{"formula": "AlVO4", "space_group": "Cmcm", "property": "relaxed structure and formation energy", "method": {"name": "r²SCAN", "program": "dft", "known_error": "On oxides and halides in our tests, it missed measured formation enthalpies by 0.07 eV per atom and volumes by 1% on average. Its competing phases and elements may have used any of our builds. Put on one zero, their energies agreed within 0.13 meV per atom in nine of ten, but about one magnetic run in fifty ended in another state."}, "notes": ["A learned potential took the relaxation's first steps, and DFT finished it. No distortion of lower symmetry was looked for, except any that an order of spins or orbitals brings, so the crystal may be unstable against one.", "The hull is built from a list of measured and predicted phases of these elements, in the same method. Most of those were relaxed by a learned potential and then loosely by DFT, which in a few left the potential's cell as it was.", "In our tests the cohesive energies of 22 transition metals missed by 0.4 eV per atom on average, and a compound carries its elements' errors in proportion.", "A label such as O1 counts that element's sites, in the structure's order.", "The formation energy is relative to fcc Al, bcc V and O₂ molecules.", "In our tests on thirteen oxides of pentavalent V, the gap in r²SCAN was from 13% narrower than the measured one to 30% wider, and more often wider."], "values": {"formation_energy_eV_per_atom": -2.837, "energy_above_hull_meV_per_atom": 21, "cohesive_energy_eV_per_atom": 6.11, "band_gap_eV": 3.54, "gap_is_direct": true, "least_direct_gap_eV": 3.54, "density_g_per_cm3": 3.65, "volume_Å3_per_atom": 10.76, "magnetic_order": "none", "dimensions_of_bonding": 3, "is_polar": false, "nearest_neighbours_Å": {"V–O": 1.65, "Al–O": 1.89}, "neighbours": {"Al": "6 O (2 at 1.89 and 4 at 1.93 Å) [AlO₆ octahedron, angles 81 to 99°]", "V": "4 O (2 at 1.65 and 2 at 1.79 Å) [VO₄ tetrahedron, angles 105 to 113°]", "O1": "1 V at 1.65 Å and 1 Al at 1.89 Å (V–O–Al 132°)", "O2": "1 V at 1.79 Å and 2 Al at 1.93 Å"}, "shortest_distances_of_other_pairs_Å": {"Al–Al": 2.91, "Al–V": 3.23, "V–V": 3.71}, "lowest_mixture_of_other_formulas": [{"formula": "V2O5", "space_group": "P4/n", "share_of_atoms": 0.583, "formation_energy_eV_per_atom": -2.478, "structure_is_from": "our own calculations"}, {"formula": "Al2O3", "space_group": "R-3c", "share_of_atoms": 0.417, "formation_energy_eV_per_atom": -3.308, "structure_is_from": "the Materials Project"}], "energy_above_that_mixture_meV_per_atom": -13}, "structure": {"cell": {"a": 5.497, "b": 8.067, "c": 5.822}, "sites": [["Al", "4a", 0, 0, 0], ["V", "4c", 0, 0.3578, 0.25], ["O", "8f", 0, 0.2334, 0.0257], ["O", "8g", 0.2286, 0.9807, 0.25]], "relaxed_in": "r²SCAN", "before_relaxation": {"source": "a calculated one from the Alexandria database", "space_group": "Cmcm", "cell": {"a": 5.577, "b": 8.211, "c": 5.908}, "sites": [["Al", "4a", 0, 0, 0], ["V", "4c", 0, 0.3568, 0.25], ["O", "8f", 0, 0.2309, 0.0255], ["O", "8g", 0.2274, 0.9797, 0.25]]}}, "notes_on_the_results": {"notes": ["Through its 6 O, Al shares edges with 2 Al, and corners with 6 V. Through its 4 O, V shares corners with 6 Al.", "The crystal lies 21 meV per atom above another structure of this formula, one from the Materials Project in space group P-1. That structure has a formation energy of −2.858 eV per atom and 11.8 Å³ per atom, and is listed with 36 atoms in its primitive cell. On its own mesh of k-points, that structure's gap is 3.5 eV in r²SCAN. The Materials Project or the COD lists a sample in that space group.", "The V₂O₅ in the mixture lies 12 meV per atom below a measured form, which is in space group Pmmn (COD 2020756).", "The relaxed crystal is itself among the listed phases, one built by analogy with a form of InVO₄.", "No moments survive from a start with parallel spins.", "The band gap is direct, at Γ."]}, "run_times": {"relaxation_and_ground_state": ["The learned potential PET-OMat, first guess at the structure, which DFT may not use (12 atoms): 13 s on 4 vCPUs (AMD EPYC).", "r²SCAN single point, 2 runs (12 atoms): 6 s (72 k-points, spin-polarised) and 10 s (320 k-points) on 4 vCPUs (AMD EPYC).", "r²SCAN relaxation (12 atoms, 72 k-points, 7 steps): 8 s on 4 vCPUs (AMD EPYC).", "r²SCAN single point with band energies, 2 runs (12 atoms, 72 k-points): 9 s (bands at 92 k-points) and 9 s (bands at 14 k-points) on 4 vCPUs (AMD EPYC).", "Together these used 3.7 vCPU-minutes."]}}